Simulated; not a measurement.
{"formula": "Cs2HgMnCl6", "space_group": "Fm-3m", "property": "refractive index and optical absorption", "method": {"name": "r²SCAN+U+rVV10 by independent particles, moved to HSE06's gap, without excitons, local fields, phonons or spin–orbit coupling", "program": "dft", "known_error": "We have no test on magnets, and in our tests on 54 other crystals with direct gaps over 1.2 eV, it missed the refractive index measured below the gap by 3% on average."}, "notes": ["In a magnet one shift for all transitions is crude, and those within an ion's own shell, which colour many such crystals, are missing. Its magnetic order, with its orbitals, has less symmetry than the given structure, and so adds to any difference between polarisations. Domains, or warmth, would average that part out. If p, d or f levels of Hg form a band edge, spin–orbit coupling mixes them, which can brighten a weak or forbidden transition, though not one that parity forbids, and can shrink the spread between polarisations.", "The onsets share the error of HSE06's gap. We have no test on such magnets, and in our tests on 44 magnetic insulators of 3d metals HSE06 missed the measured gap by 0.7 eV on average.", "The remaining notes are on the crystal's structure and ground state.", "In our tests on five chlorides and bromides, the gap in r²SCAN with a U was up to 1.5 eV too narrow.", "r²SCAN+U+rVV10 can choose the wrong magnetic order, or give one to a crystal that really has none."], "caution": "Some of these results are doubtful; see the notes after them.", "structure": {"cell": {"a": 10.358}, "sites": [["Cs", "8c", 0.25, 0.25, 0.25], ["Hg", "4a", 0, 0, 0], ["Mn", "4b", 0.5, 0.5, 0.5], ["Cl", "24e", 0.257, 0, 0]], "relaxed_in": "r²SCAN+U+rVV10 (U = 1.7 eV on Mn)", "starting_structure": "a calculated one from the Alexandria database"}, "values": {"refractive_index_at_long_wavelengths": 1.91, "electronic_permittivity": 3.64, "refractive_index_at_589_nm": 1.99, "abbe_number": null, "onset_of_direct_absorption_at_1_per_μm_eV": 2.95, "onset_above_band_gap_eV": 1.25, "onset_of_direct_absorption_at_10_per_μm_eV": 3.41, "direct_absorption_at_589_nm_per_μm": 0.13, "efficiency_of_an_ideal_solar_cell_0.5_μm_thick_by_direct_absorption_percent": 6.5}, "ground_state": {"method": "r²SCAN+U+rVV10", "program": "dft", "energy_above_hull_meV_per_atom": 7, "magnetic_order": "antiferromagnetic"}, "notes_on_the_results": {"notes": ["Every transition is moved up by 0.69 eV, which makes the least direct gap 1.70 eV, as in HSE06. That is also its band gap.", "The transition across r²SCAN+U+rVV10's least direct gap is forbidden or nearly so: its Kane energy 2|p|²/m is under 0.01 eV. The first transition at that point whose mean Kane energy is 1 eV or more lies 1.64 eV higher.", "Direct absorption that is under 1 per μm, but can still matter in a thick piece, begins at the least direct gap of 1.70 eV.", "Some polarisation reaches 1 per μm at 2.82 eV, and at 3.24 eV all of them do, a spread of 0.43 eV.", "Up to 9 eV, the mean ε₂, smoothed by 0.1 eV, has peaks of 3.0 at 3.9 eV and 3.0 at 6.8 eV.", "Light of 589 nm lies above the direct gap, so the index there is the real part of a complex one, which we haven't tested and which can change fast with the wavelength. The mean index rises by 0.0751 from 656 to 486 nm, for an Abbe number of 13.2, which doesn't count, since the crystal absorbs at or near those wavelengths.", "Sunlight (AM1.5G) offers 22.5 mA/cm² above the band gap of 1.70 eV, of which a film 500 nm thick on a mirror, with no reflection at its front, absorbs 5.2. With only the radiative loss of a perfect absorber with that gap, a film's efficiency would be 6.5%.", "The order of its spins splits polarisations that the given structure makes alike, so the spread of the onsets is unsure, and the birefringence may owe something to that order.", "The remaining notes are on the crystal's structure and ground state.", "The crystal's relaxation began in space group I4/mmm with 10 atoms in the primitive cell, and ended within 0.03 Å of the higher symmetry of space group Fm-3m."]}, "run_times": {"this_property": ["HSE06 single point with band energies (20 atoms, 16 k-points, bands at 1 k-point, spin-polarised): 26 s on 16 vCPUs (AMD EPYC).", "r²SCAN+U+rVV10 single point with independent-particle optics (20 atoms, 72 k-points, 36-point k-mesh for the optics, 204 bands, k·p interpolation between the k-points, spin-polarised): 38 s on 16 vCPUs (AMD EPYC).", "r²SCAN+U+rVV10 single point with independent-particle optics (20 atoms, 72 k-points, 1 k-point for the optics, 41 empty bands, spin-polarised): 19 s on 16 vCPUs (AMD EPYC).", "Together these used 22 vCPU-minutes."]}}